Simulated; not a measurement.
{"formula": "Y9C4OI8", "space_group": "Pmmn", "property": "plasma frequency and Fermi velocity", "method": {"name": "r²SCAN+rVV10", "program": "The DFT code and BoltzTraP2 26.3.1", "known_error": "In our tests on 28 metals, its plasma frequencies missed the measured ones by 13% in the median and were mostly too high, most of all in the magnets Fe and FeSn, at 1.7 and 2.6 times the measured."}, "notes": ["BoltzTraP2 interpolated the bands from 4190 irreducible k-points. The sums over the Fermi surface are at 300 K, without spin–orbit coupling. The plasma frequency is Drude's, unscreened. All electrons are taken to have one mean free path λ, which isn't calculated. Correlations that make electrons heavier are left out."], "caution": "Some of these results are doubtful; see the notes after them.", "values": {"plasma_frequency_eV": 1.24, "rms_fermi_velocity_1e5_m_per_s": 2.55, "resistivity_times_mean_free_path_1e-16_ohm_m2": 92.2, "lowest_plasma_frequency_eV": 0.17, "highest_plasma_frequency_eV": 1.95, "resistivity_times_mean_free_path_along_best_axis_1e-16_ohm_m2": 41.7, "resistivity_times_mean_free_path_along_worst_axis_1e-16_ohm_m2": null}, "structure": {"origin_choice": 2, "cell": {"a": 3.842, "b": 28.995, "c": 10.821}, "sites": [["Y", "2a", 0.25, 0.25, 0.0429], ["Y", "4e", 0.25, 0.0291, 0.8938], ["Y", "4e", 0.25, 0.0794, 0.1792], ["Y", "4e", 0.25, 0.6364, 0.0348], ["Y", "4e", 0.25, 0.6851, 0.7575], ["C", "4e", 0.25, 0.1625, 0.1103], ["C", "4e", 0.25, 0.5554, 0.9636], ["O", "2b", 0.25, 0.75, 0.8562], ["I", "2a", 0.25, 0.25, 0.4204], ["I", "2b", 0.25, 0.75, 0.1782], ["I", "4e", 0.25, 0.1268, 0.7462], ["I", "4e", 0.25, 0.5109, 0.3265], ["I", "4e", 0.25, 0.6039, 0.5901]], "relaxed_in": "r²SCAN+rVV10", "starting_structure": "a measured one from the Crystallography Open Database"}, "ground_state": {"method": "r²SCAN+rVV10", "program": "dft", "energy_above_hull_meV_per_atom": 0, "magnetic_order": "none"}, "notes_on_the_results": {"notes": ["The plasma frequency is 1.95 eV along a, 0.89 along b and 0.17 along c, with a root mean square of 1.24. On their own k-mesh, these sums have 0.25 states per eV and atom at the Fermi level.", "The resistivity times λ is 41.7 × 10⁻¹⁶ Ω m² along a, 120 along b and 4400 along c, with a harmonic mean of 92.2. A product of over 999 isn't given as a value, since it is only rough, and the k-mesh's noise can make it far too low.", "A plasma frequency under 0.2 eV may be mostly the k-mesh's noise.", "The remaining notes are on the crystal's structure and ground state.", "The ground state's Fermi level lies about 0.3 eV above a gap of about 1.1 eV, with 2 electrons between them for every 44 atoms."]}, "run_times": {"this_property": ["r²SCAN+rVV10 single point with band energies, 20 runs (44 atoms, 42 k-points): from 40 s (bands at 25 k-points) to 18 min (bands at 699 k-points) on 16 vCPUs, summing to 2.6 h.", "BoltzTraP2, band interpolation and Boltzmann transport, 6 runs (44 atoms, 4 bands): from 1 s (25 irreducible k-points) to 14 s (1,675 irreducible k-points) on 4 vCPUs (AMD EPYC), summing to 21 s.", "BoltzTraP2, band interpolation and Boltzmann transport (44 atoms, 4 bands, 4,190 irreducible k-points): 41 s on 32 vCPUs (AMD EPYC).", "Together these used 42 vCPU-hours."]}}